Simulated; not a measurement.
{"fragment": "P2", "formula": "P2", "face": "CoSi₂(111)", "about": "Part of a survey of atoms and small clusters of C, B, Si and P, some with N or O, which a precursor or co-reactant might leave in the thermal atomic layer deposition of CoSi2 on itself. The slab was cut from the crystal at rev-vdW-DF2's lattice (a = 5.349 Å), and is 10.7 Å thick, with its lowest 50% of atoms held and Si outermost. In rev-vdW-DF2 it had the lowest surface energy of 18 endings of 9 low-index faces that aren't polar, each in its smallest cell, at chemical potentials midway between those of the film's equilibria with its two neighbouring solids. In rev-vdW-DF2's tests of this slab with Cl, CO and an adatom, a finer k-mesh than the energies' moved an energy of adsorption by up to 0.02 eV (1.6%), a wider cell (where the site was the same) by 0.01 eV (1.2%), and more held layers by 0.09 eV (7.5%), where the percentages are of those energies' mean size.", "method": "Plane-wave PAW DFT. rev-vdW-DF2 made the structures and vibrations, from starts that learned potentials proposed, and r²SCAN+rVV10, optB88-vdW and RPBE are single points on those structures. optB88-vdW is close kin to rev-vdW-DF2, so their agreement shows little, and RPBE has no dispersion, so it binds large fragments too weakly. A star marks what is adsorbed. Each fragment is alone in its cell on a clean face, where a film that grows is crowded and rough. Energies are electronic, with no zero-point energy unless they say so. The slab is Co36Si72, with its lowest 54 atoms held, in a cell of 1.12 nm² by 25 Å, with a dipole correction. Its k-mesh is 2×2 shifted for structures and 3×3 shifted for energies, which are extrapolated from a Gaussian smearing of 0.2 eV. Each energy had a search for lower electronic states. rev-vdW-DF2's also tested for a magnet, and the other methods have spin only where it found one. Free molecules and solids were relaxed in rev-vdW-DF2 too, in cells and meshes of their own, and each method has one cutoff for them and the slab. Atoms count as bonded within 1.22 times the sum of their covalent radii plus 0.1 Å, and hollows of different stacking aren't told apart. Wavenumbers are with the slab held still, so by the reduced mass the stretch of a bond to one of its atoms is too low, by up to about half where that atom is much the lighter.", "search": "The learned potential PET-MAD relaxed 40 starts, which were made by docking it at random sites. It then tried 16 changes to the lowest. Another learned potential relaxed 48 more starts. DFT relaxed 2 of the proposed structures.", "known_errors": ["Against 9 binding energies of H, O and small molecules on Ru, Rh and Ir, derived from measurements, the mean absolute error was 0.33 eV (29% of the mean size) in rev-vdW-DF2, 0.49 (43%) in r²SCAN+rVV10, 0.33 (29%) in optB88-vdW and 0.29 (25%) in RPBE. In rev-vdW-DF2, all of them were too strong. RPBE's error is mostly that of NH₃ and two alkanes, which it binds too weakly or not at all. In rev-vdW-DF2, 7 differences between them of over 0.2 eV (0.61 on average) were 25% off, and 100% had the right sign. So rev-vdW-DF2 missed our pass mark (0.2 eV and 25%, with differences under 50% off and 85% right in sign). Trends between faces are barely tested. No measured case had a halogen, a precursor or a large ligand, or was on Mo or a compound.", "No measured case had B, Si, P, a bare cluster or a C–C scission, and the error in an energy of formation grows with each atom.", "A random 75 early fragments were searched again, about three times as hard and from another seed. In rev-vdW-DF2 that found a state over 0.1 eV lower (3% of a mean formation energy) in 6 of them, by at most 0.8 eV. The larger ones among them had had about 50 to 65 starts on PET-MAD, where later ones have 112."], "formation_energy_eV": {"reaction": "2 PH3(g) → P2* + 3 H2(g)", "rev-vdW-DF2": -1.52, "r²SCAN+rVV10": -1.56, "optB88-vdW": -1.39, "RPBE": -0.93, "range": "0.63 eV, 47% of their mean size (0.17 eV without RPBE)", "signs": "agree"}, "formation_energy_per_atom_eV": {"rev-vdW-DF2": -0.76, "r²SCAN+rVV10": -0.78, "optB88-vdW": -0.69, "RPBE": -0.46}, "in_rev-vdW-DF2": {"bonded": "P to 1 Co and 2 Si (×2)", "bonds_to_the_slab_Å": {"P1–Co(s)": [2.36], "P1–Si(s)": [2.37, 2.47], "P2–Co(s)": [2.36], "P2–Si(s)": [2.36, 2.48]}, "own_bonds_Å": {"P1–P2": 2.34}, "bader_charge_e": -0.81, "bader_charges_e": {"P1": -0.41, "P2": -0.41}, "work_function_eV": {"clean": 5.15, "with_it": 5.26}, "d_band_centre_of_the_bonded_atoms_when_clean_eV": -1.26, "largest_move_of_a_slab_atom_Å": 0.14, "wavenumbers_cm-1": "132 160 177 264 285 307", "structure_Å": "P1 0.00 0.00 1.56; P2 -1.18 2.03 1.56; Co(s) 0.79 -0.36 -0.64; Si(s) 0.80 1.81 0.07; Si(s) -1.20 -1.44 0.11; Co(s) -1.08 2.88 -0.64; Si(s) -3.01 1.69 0.11"}, "doubts": ["Some of these results are doubtful; see the notes after them."], "notes_on_the_results": {"doubts": ["In DFT 1 of its 2 starts didn't stay whole, and the lowest of those became 2 P*, so this minimum may be a high and short-lived one, whose energy is no guide to how strongly the face binds it."]}, "run_times": ["a search for a fragment's poses with the learned potential PET-MAD (110 atoms): 182 s on 16 vCPUs (AMD EPYC).", "relaxations with a learned potential, and not DFT (110 atoms): 4 s on one shared H100.", "rev-vdW-DF2 relaxation of a slab, 3 runs (108 to 110 atoms): 32 to 124 s each on 16 vCPUs (AMD EPYC, Intel Xeon).", "rev-vdW-DF2 single point on a slab, with a search for lower electronic states, 3 runs (108 to 110 atoms): 21 to 331 s each on 16 vCPUs (AMD EPYC).", "r²SCAN+rVV10 single point on a slab, with a search for lower electronic states, 2 runs (108 to 110 atoms): 135 to 429 s each on 16 vCPUs (AMD EPYC, Intel Xeon).", "optB88-vdW single point on a slab, with a search for lower electronic states, 2 runs (108 to 110 atoms): 38 to 51 s each on 16 vCPUs (AMD EPYC, Intel Xeon).", "RPBE single point on a slab, with a search for lower electronic states, 2 runs (108 to 110 atoms): 31 to 43 s each on 16 vCPUs (AMD EPYC, Intel Xeon).", "rev-vdW-DF2 force constants of an adsorbate by finite differences in the DFT code (110 atoms): 239 s on 16 vCPUs (Intel Xeon)."]}